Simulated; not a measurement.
{"formula": "Bi2AsS2", "space_group": "C2/m", "property": "point defect", "of": {"defect": "N on S's site", "site": ["S", "4i", 0.4737, 0, 0.7634]}, "method": {"name": "r²SCAN+rVV10 supercell at one k-point, searched from several starting structures in PBEsol, corrected for its size, and set against HSE06's band edges", "program": "VASP 6.6.1, with our DFT code for the band edges and the permittivity, and pydefect 0.10.1 for the correction", "known_error": "Twenty-four acceptors' levels were 0.26 eV from measured ones on average, and mostly too deep; formation energies were 0.5 eV off for Schottky and Frenkel pairs, nearly all in halides, and a like calculation of neutral oxygen vacancies was 0.8 eV off."}, "notes": ["Charges from +1 to −1 were calculated, in a supercell of 50 atoms whose images lie 10.8 Å apart. There, at one mean-value k-point, away from Γ, VASP relaxed eleven defect structures with PBEsol, and then, with r²SCAN+rVV10, the best at each charge that the defect held. A relaxation stops, often at its first step in the second functional, once it is predicted to gain under 4 meV more in the first or 8 meV in the second, and that gain is counted. One that runs out of steps may have up to 50 meV left. The size correction (after Kumagai and Oba) uses a static permittivity of 17 to 65 by axis, from our DFT code's perturbation theory with r²SCAN. That functional gives this crystal a direct gap of only 0.53 eV, so the permittivity is a rough one, from a coarse k-mesh that avoids the points of high symmetry. Of two sites it is on the one that is lowest at a charge of −1, by 0.15 eV in PBEsol. Its other charges were started only there, and on another site its levels may differ.", "N₂ is taken as no richer than at 1000 K and 1 bar, and all else is at 0 K.", "Only the nearest neighbours are listed, so longer bonds may be left out.", "The remaining notes are on the crystal's structure and ground state.", "Without spin–orbit coupling, the gap in r²SCAN+rVV10 of a compound of Pb, Bi or Po can be far wider than the real one, as it is in PbTe and Bi₂Te₃.", "With spin–orbit coupling a gap in r²SCAN+rVV10 is usually too narrow, so it needn't be nearer the real one than the gap without."], "caution": "Some of these results are doubtful; see the notes after them.", "values": {"host_band_gap_eV": 0.68, "stable_charges": [0, -1], "transition_levels": [{"charges": "0/-1", "above_valence_band_eV": 0.0, "below_conduction_band_eV": 0.67, "kind": "shallow acceptor"}], "formation_energy_with_fermi_level_at_valence_band_top_eV": {"0": 2.81, "-1": 2.82}, "formation_energy_with_fermi_level_in_mid_gap_eV": 2.48, "growth_for_these_energies": {"favours_the_defect": "most", "chemical_potentials_from_elements_at_0_K_eV": {"N": -1.03, "S": -0.69}, "in_equilibrium_with": ["the phases into which the crystal would decompose, in its place", "elemental As", "N₂ gas at 1000 K and 1 bar", "solid BiAs (structure by analogy)", "solid Bi₂S₃ from the Materials Project"]}}, "structure": {"cell": {"a": 10.841, "b": 4.057, "c": 12.699, "beta": 112.94}, "sites": [["Bi", "4i", 0.087, 0, 0.3975], ["Bi", "4i", 0.2736, 0, 0.8331], ["As", "4i", 0.1152, 0, 0.0088], ["S", "4i", 0.3317, 0, 0.4211], ["S", "4i", 0.4737, 0, 0.7634]], "relaxed_in": "r²SCAN+rVV10", "starting_structure": "a calculated one, made by putting other elements into a structure from the Materials Project or the Crystallography Open Database and relaxing it with the learned potential PET-OMat"}, "ground_state": {"method": "r²SCAN+rVV10", "program": "our DFT code", "energy_above_hull_meV_per_atom": 15, "magnetic_order": "none"}, "notes_on_the_results": {"notes": ["Aligned by the mean electrostatic potential, HSE06's valence-band top lies 0.13 eV below r²SCAN+rVV10's, and its conduction-band bottom 0.12 eV above r²SCAN+rVV10's, whose gap is 0.42 eV with the supercell's settings. Spin–orbit coupling is left out, and may narrow that gap by up to about 1 eV. Unless it is said below, a deep level stays put while those edges move, so its depth changes by that edge's shift.", "The level (0/−1) is shallow: no deeper state of its hole was found by a search that began in PBEsol, and a hydrogen-like model with a calculated band mass of 0.29 free-electron masses binds it by under 0.01 eV.", "At a charge of −1, it has 3 Bi at 2.23 Å, where S had 3 Bi at 2.64 to 2.77 Å, and lies 0.4 Å off the site.", "These energies put the crystal 15 meV per atom above its competing phases of other formulas, which is within the functional's error, so it is taken as level with them, which narrows the chemical potentials' range or fixes them.", "With the Fermi level at the valence-band top, the formation energy is 4.16 eV at a charge of +1. By these runs that charge is never stable, and in a larger cell the defect may not keep it."]}, "run_times": {"this_property": ["Our DFT code, r²SCAN single point, 2 runs (10 atoms): 8 s (36 k-points) and 12 s (180 k-points) on 4 vCPUs (Intel Xeon).", "Our DFT code, r²SCAN single point with band energies, 3 runs (10 atoms): from 14 s (100 k-points, bands at 4 k-points) to 22 s (108 k-points, bands at 39 k-points) on 4 vCPUs, summing to 58 s.", "Our DFT code, HSE06 single point with band energies (10 atoms, 100 k-points, bands at 5 k-points): 4.3 min on 16 vCPUs (AMD EPYC).", "Our DFT code, r²SCAN DFPT permittivity and Born charges with their ground state (10 atoms, 40 k-points): 2.0 min on 16 vCPUs (AMD EPYC).", "Our DFT code, r²SCAN DFPT Γ-point phonons with their ground state (10 atoms, 40 k-points): 7.0 min on 16 vCPUs (AMD EPYC).", "pydefect, finite-size charge corrections, 10 runs: 2 to 3 s each on 4 vCPUs, summing to 24 s.", "Its runs, timed or not, include those on the perfect crystal, and any on an element, but not those behind its hull of competing phases."]}}